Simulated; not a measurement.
{"formula": "LiSr8", "space_group": "I4/mmm", "property": "relaxed structure and formation energy", "method": {"name": "r²SCAN", "program": "dft", "known_error": "On alloys and other crystals with few anions or none in our tests, it missed measured formation enthalpies by 0.05 eV per atom and volumes by 1.5% on average. Its competing phases and elements may have used any of our builds. Put on one zero, their energies agreed within 0.13 meV per atom in nine of ten, but about one magnetic run in fifty ended in another state."}, "notes": ["A learned potential took the relaxation's first steps, and DFT finished it. No distortion of lower symmetry was looked for, except any that an order of spins or orbitals brings, so the crystal may be unstable against one.", "The states at the Fermi level are averaged over about 0.1 eV.", "A label such as Sr1 counts that element's sites, in the structure's order."], "caution": "Some of these results are doubtful; see the notes after them.", "values": {"formation_energy_eV_per_atom": null, "cohesive_energy_eV_per_atom": 1.75, "band_gap_eV": 0.0, "states_at_fermi_level_per_eV_per_atom": 0.74, "unenhanced_sommerfeld_coefficient_mJ_per_K2_per_mol_of_atoms": 1.74, "density_g_per_cm3": 2.46, "volume_Å3_per_atom": 53.1, "magnetic_order": "antiferromagnetic", "kind_of_order_is_decided_in_this_method": false, "net_moment_μB_per_formula_unit": 0.0, "dimensions_of_bonding": 3, "is_polar": false, "nearest_neighbours_Å": {"Li–Sr": 3.95, "Sr–Sr": 4.06}, "neighbours": {"Li": "8 Sr at 3.95 Å [cube]", "Sr1": "2 Li at 3.95 Å and 10 Sr at 4.13 to 4.71 Å", "Sr2": "11 Sr (8 at 4.06 to 4.13 and 3 at 4.68 to 4.71 Å)"}, "energy_above_hull_meV_per_atom": null}, "structure": {"cell": {"a": 14.25, "c": 4.707}, "sites": [["Li", "2a", 0, 0, 0], ["Sr", "8h", 0.3426, 0.3426, 0], ["Sr", "8i", 0.3358, 0, 0]], "relaxed_in": "r²SCAN", "before_relaxation": {"source": "a calculated one from the Alexandria database", "space_group": "I4/mmm", "cell": {"a": 14.112, "c": 4.611}, "sites": [["Li", "2a", 0, 0, 0], ["Sr", "8h", 0.3428, 0.3428, 0], ["Sr", "8i", 0.3356, 0, 0]]}}, "notes_on_the_results": {"notes": ["The energy above the hull has no value, since the competing phases weren't searched for spins that no one atom holds, which could lower them too. Nor were the elements, so the formation energy, which such spins could change by much of its size, has no value either.", "The magnetic order is undecided, since the lowest states are too close to rank with confidence. The spin density's absolute value adds up to 3.80 μB per formula unit, and the moments within atomic spheres, without their signs, to 0.09. Before it's relaxed, this state lies 18.0 meV per atom below the one without spin. Another pattern of the spins is too close in energy to rank, so the pattern is in doubt, and with it the bands near the Fermi level. DFT often gives a metal weak moments that the real one lacks, so this one's may not be real.", "The lowest ferrimagnetic state lies 7.7 meV per atom above this one, with the full k-points and before either is relaxed.", "In its magnetic order, a distortion strains the crystal by up to 1.2% and shifts atoms by up to 0.07 Å, which is averaged out in the structure that is given."]}, "run_times": {"relaxation_and_ground_state": ["The learned potential PET-MAD, first guess at the structure, which DFT may not use (9 atoms): 10 s on 4 vCPUs (Intel Xeon).", "r²SCAN single point, 3 runs (9 atoms): from 9 s (81 k-points, light settings) to 63 s (81 k-points, spin-polarised, light settings) on 4 vCPUs (Intel Xeon 6975P-C), summing to 98 s.", "r²SCAN relaxation, 2 runs (9 atoms, 5 steps): 24 s (192 k-points) and 29 s (81 k-points) on 4 vCPUs (Intel Xeon 6975P-C).", "r²SCAN single point, 14 runs: from 15 s (9 atoms, 40 k-points, light settings) to 41 min (9 atoms, 192 k-points, spin-polarised) on 4 vCPUs (Intel Xeon), summing to 68 min.", "r²SCAN relaxation, 2 runs (9 atoms, 81 k-points, spin-polarised): 7.2 min (2 steps) and 15 min (5 steps) on 4 vCPUs (Intel Xeon).", "r²SCAN relaxation (9 atoms, 192 k-points, spin-polarised, 2 steps): 3.0 min on 16 vCPUs (Intel Xeon).", "r²SCAN single point with band energies (9 atoms, 192 k-points, bands at 182 k-points, spin-polarised): 12 min on 4 vCPUs (Intel Xeon).", "Together these used 7.8 vCPU-hours."]}}